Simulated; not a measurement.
{"formula": "Na5NdW4O16", "space_group": "I4_1/a", "property": "orbital make-up of the electronic states", "method": {"name": "r²SCAN, with Löwdin's projections of the states", "program": "our DFT code", "known_error": "In our tests on 61 crystals, our DFT code and VASP agreed within 0.05 eV on a centre and 1 point on a share nine times in ten, but another choice of orbitals often changes a share by 10 to 60% of itself, and typically moves a centre by 0.1 eV, or by 0.3 for an early metal's d and 0.7 for a metal's p."}, "notes": ["Our DFT code projects the states on free atoms' orbitals, made orthogonal by Löwdin's method, and our own script averages over energy, so counts and shares are approximate.", "A shell's centre is the mean energy of the middle 80% of its filled states, over all its element's atoms, and its marks are the means around their 10% and 90% points. Its count includes its share of the bonds, so a formally empty shell has one too.", "What a shell has below the lowest energy that is counted, as in the 2s bands of N, O and F, is left out, so its count can be short.", "Energies are from the valence-band top, and states are counted down to −12 eV. A shell may have gaps between its marks, so its centre is a mean and needn't be a level. Weight in a distant band can pull a mark far out, and the centre too.", "The shares of the highest filled and the lowest empty state are means over any states that are degenerate with them. Those within 0.3 eV can differ, since a flatter band nearby can outweigh that state.", "The rest of the states lies in shells that aren't named, such as most elements' outer s, or in no orbital, as between the atoms. Most metals' empty p shells aren't projected on, so their neighbours' counts and shares take in part of that weight.", "The d shell of Nd is wide enough to take in part of the neighbours' states, so its weight in the filled states can be too high.", "These states are calculated without spin–orbit coupling, which would split W 5d.", "The remaining notes are on the crystal's structure and ground state.", "Nd is calculated as trivalent, with its 4f electrons held in the core, so their moment and levels are left out. Its PAW file is pslibrary's, regenerated with an added f projector that was set by agreement with VASP.", "The gap in r²SCAN is usually too narrow, but the 4f levels that are left out, above all Pr's and Tb's, can really lie inside a wide gap, and make the real one narrower still.", "The ground state's values with spin–orbit coupling are our DFT code's without it, plus the changes that VASP finds in r²SCAN, since our DFT code can't add it with our PAW files that hold 4f electrons in the core."], "values": {"filled_shells": {"Nd 5d": {"electrons_per_atom": 1.1, "centre_eV": -2.76, "lower_mark_eV": -4.1, "upper_mark_eV": -0.7}, "W 5d": {"electrons_per_atom": 3.2, "centre_eV": -3.37, "lower_mark_eV": -4.0, "upper_mark_eV": -2.6}, "O 2p": {"electrons_per_atom": 4.9, "centre_eV": -1.77, "lower_mark_eV": -3.7, "upper_mark_eV": -0.3}}, "shares_within_0.3_eV_of_the_valence_band_top_percent": {"O 2p": 97, "the rest": 2}, "shares_within_0.3_eV_of_the_conduction_band_bottom_percent": {"W 5d": 57, "O 2p": 29, "Nd 5d": 5, "the rest": 9}, "shares_of_the_highest_filled_state_percent": {"O 2p": 98, "the rest": 1}, "shares_of_the_lowest_empty_state_percent": {"W 5d": 57, "O 2p": 26, "Nd 5d": 6, "the rest": 10}}, "structure": {"origin_choice": 2, "cell": {"a": 11.567, "c": 11.387}, "sites": [["Na", "4a", 0, 0.25, 0.125], ["Na", "16f", 0.1217, 0.0452, 0.8422], ["Nd", "4b", 0, 0.25, 0.625], ["W", "16f", 0.0958, 0.0682, 0.3596], ["O", "16f", 0.0281, 0.3989, 0.2734], ["O", "16f", 0.0609, 0.3662, 0.7941], ["O", "16f", 0.0843, 0.4332, 0.561], ["O", "16f", 0.1832, 0.4659, 0.9852]], "relaxed_in": "r²SCAN", "starting_structure": "a calculated one from the Materials Project"}, "ground_state": {"method": "r²SCAN", "program": "our DFT code", "energy_above_hull_meV_per_atom": 5, "magnetic_order_without_4f_moments": "none"}, "run_times": {"this_property": ["Our DFT code, r²SCAN single point with density of states (52 atoms, 3×3×3 k-mesh, 7×7×7 k-mesh for the density of states): 1.9 min on 16 vCPUs (AMD EPYC)."]}}